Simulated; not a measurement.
{"formula": "C2H3CuN4S", "space_group": "P2_1/c", "property": "band gap under pressure", "method": {"name": "r²SCAN+rVV10, from cells of slightly less and more volume with the shape and atoms relaxed, at 0 K", "program": "dft", "known_error": "In our tests of r²SCAN on nine mostly stiff crystals without moments, the gap's dE/d ln V was on average 1.0 eV from the measured one and its dE/dP 7 meV per GPa, though a soft crystal's error per GPa can be many times that."}, "notes": ["Its molecules, chains or layers are only weakly bound to one another, so the modulus, and any slope per GPa, is rough.", "The remaining notes are on the crystal's structure and ground state.", "r²SCAN+rVV10 puts Cu's and Ag's filled d levels too high, so such a compound's gap is typically 0.6 to 1.1 eV too narrow, and can close."], "caution": "Some of these results are doubtful; see the notes after them.", "values": {"gap_slope_with_pressure_meV_per_GPa": -18.3, "gap_slope_with_log_volume_eV": 0.46, "least_direct_gap_slope_with_log_volume_eV": 0.63, "hydrostatic_bulk_modulus_GPa": 25.2}, "structure": {"cell": {"a": 8.516, "b": 4.867, "c": 11.864, "beta": 113.51}, "sites": [["Cu", "4e", 0.0162, 0.0057, 0.3436], ["C", "4e", 0.2009, 0.498, 0.6498], ["C", "4e", 0.4381, 0.2397, 0.6164], ["N", "4e", 0.1067, 0.7169, 0.5932], ["N", "4e", 0.1546, 0.7161, 0.0005], ["N", "4e", 0.274, 0.6232, 0.4986], ["N", "4e", 0.3054, 0.0551, 0.091], ["H", "4e", 0.42, 0.1361, 0.5309], ["H", "4e", 0.4251, 0.0945, 0.6817], ["H", "4e", 0.4364, 0.662, 0.3468], ["S", "4e", 0.1938, 0.1953, 0.2693]], "relaxed_in": "r²SCAN+rVV10", "starting_structure": "a measured one from the Crystallography Open Database"}, "ground_state": {"method": "r²SCAN+rVV10", "program": "dft", "energy_above_hull_meV_per_atom": 286, "band_gap_eV": 2.25, "magnetic_order": "none"}, "notes_on_the_results": {"notes": ["With 2% less and more volume (steps of 0.02 in ln V), and the shape and atoms relaxed, the pressure changes by +0.56 and −0.45 GPa, which is a bulk modulus of 25.2 GPa. Each 1% of volume changes a by 0.39%, b by 0.28% and c by 0.18%, and the angles too.", "The r²SCAN+rVV10 gap changes by −11 meV when squeezed and by +8 meV when stretched, so dE/d ln V is 0.46 eV and dE/dP is −18.3 meV per GPa.", "The least direct gap changes by −13 meV when squeezed and by +12 meV when stretched, so its dE/d ln V is 0.63 eV and its dE/dP is −25.0 meV per GPa.", "A slope of under 1 eV in the volume is within the method's error, so even its sign is unsure.", "The remaining notes are on the crystal's structure and ground state.", "Its volume ends 6% smaller than in the measured structure from which it began. The calculation leaves out thermal and zero-point expansion."]}, "run_times": {"this_property": ["r²SCAN+rVV10 relaxation in a fixed cell, 9 runs (44 atoms, 96 k-points): from 24 s (1 step) to 81 s (9 steps) on 16 vCPUs (AMD EPYC), summing to 8.1 min.", "r²SCAN+rVV10 single point with band energies, 3 runs (44 atoms, 24 k-points): from 10 s (bands at 31 k-points) to 14 s (bands at 32 k-points) on 16 vCPUs (AMD EPYC), summing to 38 s.", "Together these used 2.3 vCPU-hours."]}}